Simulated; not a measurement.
{"subject": "A step of wet etching: the Si–Si bond of SiH₂(OH)–SiH₂CH₃, attacked in water by water, with 3 further water molecules", "context": "The cluster is a free molecule that stands for one site of carbon-doped silicon, with no lattice to hold it. The etchant is met in rinses and every aqueous bath. Clusters and etchants are crossed systematically, so this needn't be a workable etch, and one step's rate isn't a film's etch rate.", "cluster_smiles": "C[SiH2:2][SiH2:1]O", "etchant_smiles": "[OH2:3]", "numbered_atoms": "1 is the centre, 2 leaves it, and 3 or an atom like it attacks. Protons on N, O, S and halogens are free to move, so the names are of the starting forms.", "total_charge": 0, "method": {"search": "A learned potential (OrbMol-v2), with a correction for the solvent that we fitted to DFT, searched at random for the complexes, intermediates and saddles, with protons passing directly or by way of the other molecules. It kept only paths on which the named etchant breaks the named bond, though a water may bind the centre too, and which leave the cluster's other bonds whole. So an attack by another of the molecules, on another bond or on a capping group may be faster. Most of that search ran on a quicker network that we taught to copy the potential, which then refined the lowest. All structures are closed shells, so no path by way of radicals, or of the solid's own electrons and holes, was searched.", "structures_and_vibrations": "B3LYP-D4 in PySCF, in a C-PCM continuum of water with SMD's radii (but at least 2 Å for metals), then converged the lowest candidates, followed each saddle downhill to both its ends by relaxations in short steps, and gave the vibrations, by differences of its forces. Its basis is def2-SVP on H to F, and def2-TZVP on heavier atoms without the main groups' f functions, with diffuse functions on N, chalcogens and halogens. Every structure, vibration and energy here is from DFT or beyond. ", "energies": "Final energies are single points by PySCF, in the def2-TZVPD basis with density fitting, in SMD's continuum of water at 25 °C, with SMD18's radii for Br and I and at least 2 Å for each metal. Elements past Kr have def2's scalar-relativistic core potentials, and there is no other relativity, no spin–orbit coupling and no counterpoise correction. The second continuum is C-PCM, with 1.2 times the van der Waals radii (1.32 Å for H, and at least 2.4 Å for metals) and no surface tensions. The values in a vacuum are on the same structures. There most ions with two or more negative charges don't bind their last electrons, which only the basis holds in. CCSD(T) is a composite estimate of its basis limit in a vacuum, with ωB97M-V's solvation energy added: Hartree–Fock in quadruple zeta, MP2's correlation extrapolated from triple and quadruple zeta (both by PySCF), and Psi4's DLPNO-CCSD(T) less its local MP2 in triple zeta, with its normal cut-offs, but for a tight one on pairs and looser ones on triples. The bases are jun-cc-pV(n+d)Z for H, B to F and Al to Cl, cc-pwCVnZ for the d block, and aug-cc-pwCVnZ less its highest diffuse shell for the heavier p block, with core potentials from Cu on. The d block's outer cores and the heavier p block's d shells are correlated, and other cores are frozen. On 14 small reactions of ours, the local approximation was 0.014 eV (0.6% of their mean size) from canonical CCSD(T) on average, and at most 0.04 eV (3%), and bound every complex a little too weakly.", "charges_and_bond_orders": "Charges, Wiberg's bond orders (both in intrinsic atomic orbitals) and frontier levels are ωB97M-V's in SMD. Atoms are numbered by their lines in that point's own structure, and angles are in degrees.", "free_energies": "A free energy adds to each method's energy the zero-point and thermal terms of a rigid rotor and harmonic oscillator, with Grimme's free-rotor entropy for soft modes, at 1 mol/L. Each state is the lowest arrangement that was found for it, with no symmetry number or entropy of conformers, so values are for one bond. Changes of conformer and of hydrogen bonds, the moves of protons away from an intermediate's centre or within the reactants' and products' complexes, and a metal's uptake of water are all taken to be fast.", "barriers_and_rates": "The barrier is the largest rise in free energy along the path, from the separate reactants, their complex, or any intermediate that is reached before that rise's top. B3LYP-D4, with estimated thermal terms, judges which minima off the path are so reached. But where such a minimum seemed deep enough to raise the barrier, and its way in lay within about 30 kJ/mol of that top, ωB97M-V at 25 °C settles it for all methods. Every method's barrier is along the path that is lowest by ωB97M-V, which needn't be its own lowest. Rates are Eyring's, with no tunnelling or recrossing. The continuum is that of pure water at 25 °C at every temperature, which is a rough stand-in for a hot or concentrated bath, and its own entropy is counted in the energy. Bringing molecules together costs a gas's entropy here, so a barrier from the separate reactants probably grows too fast with temperature, by roughly 15 kJ/mol in 100 K, and these rates give no reliable activation energy."}, "known_errors": "These calculations missed their check against measurements, in every method. On 31 measured rates of molecules in water, ωB97M-V's barriers are 13 kJ/mol (17%) off on average, which is over a hundredfold in rate. It orders 49 of 53 clearly different pairs of molecules' rates rightly, but its differences are about as far off as the measured ones are large. Against 19 etch rates of Si, Ge and their compounds, each taken as one site's barrier, it's 27 kJ/mol (30%) off, and orders only 16 of 21 clear pairs rightly, so it doesn't predict selectivities. Its 22 activation energies are 30 kJ/mol (51%) too low on average. No molecule tested an oxidation, fluoride's attack on Si, or any bond of Si or Ge but Si–O, and nothing tested HfO₂, ZrO₂, a low-k film or any III–V compound but AlN. For Si–Si and Si–H bonds, ωB97M-V's barriers are 4 kJ/mol (5%) off on average against five etch rates of silicon, in baths with no oxidant. In our own tests, three new searches in place of the one, with an earlier and less thorough way of following them up, moved 102 barriers by 4 kJ/mol (6%) on average, 13 of them by over 10, and by at most 26. Converging and vibrating the structures again in a triple-zeta basis on every atom moved 21 smaller cases' barriers by 1.2 kJ/mol (1.4%) on average, and by at most 4. The forces leave out the grid's response. Adding it, on a finer grid, moved 34 structures' free energies by 0.3 kJ/mol on average (0.4% of a typical barrier), and by at most 3.", "separate_reactants": {"about": "The zero of every level is the cluster alone at 1 mol/L, and the etchant together with its waters at 13.8 mol/L, which is pure water's 55.3 shared among such clusters, each in the continuum.", "cluster": {"centre": "Si3", "centre's_charge": 0.85, "centre's_neighbours": [{"atoms": "Si3–Si2", "group": "SiH₂(C), which leaves", "length_ang": 2.35, "bond_order": 0.95, "charge": 0.59}, {"atoms": "Si3–O4", "group": "OH", "length_ang": 1.674, "bond_order": 0.74, "charge": -0.92, "hydrogen_bonds_accepted": 0, "angle_from_the_leaving_atom": 112}, {"atoms": "Si3–H10", "group": "H", "length_ang": 1.485, "bond_order": 0.93, "charge": -0.16, "angle_from_the_leaving_atom": 112}, {"atoms": "Si3–H11", "group": "H", "length_ang": 1.491, "bond_order": 0.9, "charge": -0.18, "angle_from_the_leaving_atom": 110}], "highest_filled_eV": -9.554, "lowest_empty_eV": 0.855}, "etchant_with_its_waters": {"molecules": "4 H₂O", "highest_filled_eV": -11.552}}, "mechanism": "direct: no adduct of the new group was found to lie on the path", "lowest_path_found": [{"point": "the reactants' complex", "molecules": "Si₂CH₈O + 4 H₂O", "free_energy_at_25_C_kJ_per_mol": {"ωB97M-V": 15.7, "PBE0-D3(BJ)": 10.1, "r²SCAN-D4": 11.2, "LC-ωPBE-D3(BJ)": 14.9, "CCSD(T)": 17.6, "ωB97M-V in C-PCM": 16.0}, "energy_without_thermal_terms_by_ωB97M-V_kJ_per_mol": -30.3, "centre": "Si3", "centre's_charge": 0.84, "centre's_neighbours": [{"atoms": "Si3–Si2", "group": "SiH₂(C), which leaves", "length_ang": 2.352, "bond_order": 0.95, "charge": 0.58}, {"atoms": "Si3–O4", "group": "OH", "length_ang": 1.668, "bond_order": 0.74, "charge": -0.91, "hydrogen_bonds_accepted": 1, "angle_from_the_leaving_atom": 113}, {"atoms": "Si3–H14", "group": "H", "length_ang": 1.486, "bond_order": 0.93, "charge": -0.16, "angle_from_the_leaving_atom": 111}, {"atoms": "Si3–H15", "group": "H", "length_ang": 1.492, "bond_order": 0.91, "charge": -0.17, "angle_from_the_leaving_atom": 110}]}, {"point": "saddle 1", "what": "Between the two ends of its descents, Si3–O6 forms, Si3–Si2 breaks, H16 moves from O4 to Si2, H20 moves from O6 to O8, H22 moves from O7 to O4 and H24 moves from O8 to O7.", "unstable_mode_per_cm": "103i", "that_mode_mostly_changes": ["Si2–Si3", "Si2–H16"], "free_energy_at_25_C_kJ_per_mol": {"ωB97M-V": 130.1, "PBE0-D3(BJ)": 130.0, "r²SCAN-D4": 126.8, "LC-ωPBE-D3(BJ)": 146.5, "CCSD(T)": 141.1, "ωB97M-V in C-PCM": 137.4}, "energy_without_thermal_terms_by_ωB97M-V_kJ_per_mol": 88.7, "centre": "Si3", "centre's_charge": 1.31, "centre's_neighbours": [{"atoms": "Si3–Si2", "group": "SiH₂(C), which leaves", "length_ang": 3.241, "bond_order": 0.24, "charge": 0.02}, {"atoms": "Si3–O4", "group": "OH", "length_ang": 1.665, "bond_order": 0.7, "charge": -0.9, "hydrogen_bonds_accepted": 1, "angle_from_the_leaving_atom": 78}, {"atoms": "Si3–O6", "group": "OH", "length_ang": 1.698, "bond_order": 0.64, "charge": -0.86, "hydrogen_bonds_accepted": 1, "angle_from_the_leaving_atom": 176}, {"atoms": "Si3–H14", "group": "H", "length_ang": 1.476, "bond_order": 0.87, "charge": -0.2, "angle_from_the_leaving_atom": 76}, {"atoms": "Si3–H15", "group": "H", "length_ang": 1.476, "bond_order": 0.86, "charge": -0.21, "angle_from_the_leaving_atom": 76}], "other_changing_bonds": [{"atoms": "Si2–H16", "length_ang": 2.491, "bond_order": 0.1}, {"atoms": "O6–H20", "length_ang": 1.568, "bond_order": 0.16}, {"atoms": "O7–H24", "length_ang": 1.514, "bond_order": 0.2}, {"atoms": "O8–H24", "length_ang": 1.036, "bond_order": 0.63}]}, {"point": "the products' complex", "molecules": "SiH₄O₂ + SiCH₆ + 3 H₂O", "free_energy_at_25_C_kJ_per_mol": {"ωB97M-V": -92.3, "PBE0-D3(BJ)": -72.5, "r²SCAN-D4": -86.4, "LC-ωPBE-D3(BJ)": -79.8, "CCSD(T)": -85.6, "ωB97M-V in C-PCM": -89.6}, "energy_without_thermal_terms_by_ωB97M-V_kJ_per_mol": -133.2, "centre": "Si3", "centre's_charge": 1.37, "centre's_neighbours": [{"atoms": "Si3–Si2", "group": "SiH₃(C), which leaves", "length_ang": 4.335, "bond_order": 0, "charge": 0.8}, {"atoms": "Si3–O4", "group": "OH", "length_ang": 1.64, "bond_order": 0.78, "charge": -0.93, "hydrogen_bonds_accepted": 0}, {"atoms": "Si3–O5", "group": "OH", "length_ang": 1.652, "bond_order": 0.75, "charge": -0.91, "hydrogen_bonds_accepted": 1}, {"atoms": "Si3–H14", "group": "H", "length_ang": 1.482, "bond_order": 0.87, "charge": -0.21}, {"atoms": "Si3–H15", "group": "H", "length_ang": 1.479, "bond_order": 0.89, "charge": -0.2}]}], "barrier": {"at_25_C_kJ_per_mol": {"ωB97M-V": 130.1, "PBE0-D3(BJ)": 130.0, "r²SCAN-D4": 126.8, "LC-ωPBE-D3(BJ)": 146.5, "CCSD(T)": 141.1, "ωB97M-V in C-PCM": 137.4}, "range_over_the_methods_kJ_per_mol": 19.7, "that_range_as_percent_of_ωB97M-V's_barrier": 15, "by_ωB97M-V_it_runs": "from the separate reactants to saddle 1", "its_parts_by_ωB97M-V_kJ_per_mol": {"energy_in_a_vacuum": 167.4, "the_continuum": -78.7, "zero_point_energy": 2.3, "thermal_enthalpy": -1.2, "minus_T_times_entropy": 40.3}, "the_same_rise_by_the_structures'_B3LYP-D4_kJ_per_mol": 142.3}, "rates": [{"celsius": 25, "barrier_by_ωB97M-V_kJ_per_mol": 130.1, "log10_of_the_rate_per_second_in_pure_water": {"ωB97M-V": -10.0, "PBE0-D3(BJ)": -10.0, "r²SCAN-D4": -9.4, "LC-ωPBE-D3(BJ)": -12.9, "CCSD(T)": -11.9, "ωB97M-V in C-PCM": -11.3}}, {"celsius": 80, "barrier_by_ωB97M-V_kJ_per_mol": 138.4, "log10_of_the_rate_per_second_in_pure_water": {"ωB97M-V": -7.6, "PBE0-D3(BJ)": -7.6, "r²SCAN-D4": -7.1, "LC-ωPBE-D3(BJ)": -10.0, "CCSD(T)": -9.2, "ωB97M-V in C-PCM": -8.7}}, {"celsius": 160, "barrier_by_ωB97M-V_kJ_per_mol": 150.8, "log10_of_the_rate_per_second_in_pure_water": {"ωB97M-V": -5.2, "PBE0-D3(BJ)": -5.2, "r²SCAN-D4": -4.8, "LC-ωPBE-D3(BJ)": -7.2, "CCSD(T)": -6.5, "ωB97M-V in C-PCM": -6.1}}], "net_reaction": {"about": "That bond's reaction with the neutral reagent, between separate molecules in the continuum with no explicit water, each at 1 mol/L but for water, which is pure. Against eight measured equilibria, ωB97M-V's net reactions are 28 kJ/mol (109%) too favourable for the four in which HF replaces a borate's OH, and 6 (47%) off on average for the rest.", "smiles": "C[SiH2][SiH2]O + O >> C[SiH3] + O[SiH2]O", "free_energy_at_25_C_kJ_per_mol": {"ωB97M-V": -122.5, "PBE0-D3(BJ)": -101.0, "r²SCAN-D4": -115.4, "LC-ωPBE-D3(BJ)": -107.6, "CCSD(T)": -117.5, "ωB97M-V in C-PCM": -127.0}, "energy_without_thermal_terms_by_ωB97M-V_kJ_per_mol": -107.9}, "other_saddles_or_held_points": {"about": "These are the structures' own B3LYP-D4 energies, with no thermal terms, above the reactants' complex. None is on the paths above.", "list": [{"between": ["the reactants' complex", "an adduct"], "is_a_saddle": true, "energy_kJ_per_mol": 93.2, "changing_bonds_ang": ["Si–O 1.87", "O–H 1.06", "O–H 1.22", "O–H 1.44", "O–H 1.20"]}, {"between": ["the products' complex", "an intermediate with the bond broken and a new group on the centre"], "is_a_saddle": true, "energy_kJ_per_mol": 112.0, "changing_bonds_ang": ["Si–H 2.15", "O–H 1.06", "O–H 1.19", "O–H 1.23"]}, {"between": ["the products' complex", "an adduct"], "is_a_saddle": true, "energy_kJ_per_mol": 133.5, "changing_bonds_ang": ["Si–Si 3.13", "Si–H 2.55"]}, {"between": ["the reactants' complex", "an intermediate with the bond broken and a new group on the centre"], "is_a_saddle": true, "energy_kJ_per_mol": 140.8, "changing_bonds_ang": ["Si–Si 3.04", "O–H 1.46", "O–H 1.06"]}]}, "starts_in_the_search": 7971, "series": ["SiH₂(OH) bound to a substituted Si, in which what changes is the group that leaves", "SiH₂(OH)–SiH₂CH₃ with each etchant"], "structures_ang": {"the separate cluster": ["C 1.801 -0.253 -0.047", "Si 0.369 0.837 -0.577", "Si -1.688 -0.167 -0.044", "O -1.810 -0.515 1.590", "H 1.757 -1.226 -0.563", "H 1.761 -0.438 1.039", "H 2.768 0.222 -0.281", "H 0.449 2.168 0.091", "H 0.403 1.080 -2.048", "H -2.842 0.726 -0.317", "H -1.876 -1.412 -0.843", "H -1.093 -1.023 2.000"], "the reactants' complex": ["C 1.087 1.608 1.580", "Si -0.375 2.123 0.524", "Si -2.196 0.649 0.728", "O -1.810 -0.908 0.271", "O 2.360 -1.496 -0.255", "O -1.245 -1.368 -2.376", "O 1.240 -0.235 -2.400", "O 0.292 -2.060 1.408", "H 1.907 2.339 1.497", "H 1.464 0.625 1.260", "H 0.791 1.536 2.639", "H -0.848 3.484 0.913", "H 0.027 2.201 -0.911", "H -3.318 1.052 -0.159", "H -2.703 0.655 2.131", "H -1.025 -1.341 0.721", "H 1.980 -1.038 -1.049", "H 2.791 -2.291 -0.603", "H -1.524 -1.215 -1.441", "H -1.916 -0.924 -2.917", "H 0.318 -0.597 -2.440", "H 1.128 0.708 -2.203", "H 1.073 -1.863 0.824", "H 0.502 -1.644 2.258"], "saddle 1": ["C -1.008 -2.839 2.872", "Si -2.255 -1.929 1.708", "Si 0.247 -1.023 -0.143", "O -1.034 -0.239 -0.863", "O 2.709 3.493 -0.552", "O 1.471 -0.492 -1.192", "O -0.988 2.164 -2.115", "O 1.534 1.885 -2.201", "H -0.401 -3.557 2.292", "H -1.479 -3.395 3.700", "H -0.304 -2.113 3.316", "H -3.104 -1.174 2.733", "H -3.255 -3.052 1.424", "H 0.255 -2.496 -0.242", "H 0.617 -0.538 1.201", "H -1.800 -0.506 -0.285", "H 2.472 4.422 -0.709", "H 2.449 3.322 0.368", "H 2.348 -0.892 -1.083", "H 1.584 0.948 -1.804", "H -1.424 2.101 -2.979", "H -1.134 1.288 -1.674", "H 1.980 2.527 -1.544", "H 0.520 2.097 -2.229"], "the products' complex": ["C -0.124 -0.824 -1.885", "Si 1.356 0.249 -2.273", "Si 0.723 1.241 1.900", "O 1.677 0.074 1.254", "O -0.858 1.113 1.437", "O -1.718 2.261 -0.832", "O -1.839 -1.487 1.513", "O 0.732 -2.450 1.484", "H 0.006 -1.831 -2.313", "H -1.042 -0.387 -2.310", "H -0.258 -0.923 -0.798", "H 1.475 0.457 -3.743", "H 1.242 1.590 -1.642", "H 0.693 1.133 3.377", "H 1.294 2.530 1.453", "H 1.389 -0.876 1.330", "H 2.621 -0.378 -1.810", "H -1.151 1.513 0.572", "H -0.996 2.760 -1.245", "H -1.955 1.589 -1.491", "H -1.590 -0.534 1.515", "H -2.315 -1.626 2.345", "H -0.233 -2.226 1.487", "H 0.870 -2.967 0.676"]}, "run_times": ["search by a learned potential (OrbMol-v2) plus a model of solvation (24 atoms): 794 s on 32 vCPUs (AMD EPYC).", "convergence of saddles, with the descents to their ends, by B3LYP-D4 in C-PCM water, in PySCF, 5 runs (24 atoms): 407 to 928 s each on 8 vCPUs (AMD EPYC, Intel Xeon).", "relaxation of the lowest candidates by B3LYP-D4 in C-PCM water, in PySCF, 2 runs (24 atoms): 270 to 286 s each on 8 vCPUs (AMD EPYC, Intel Xeon).", "vibrations by B3LYP-D4 in C-PCM water, in PySCF, 3 runs (24 atoms): 378 to 748 s each on 16 vCPUs (Intel Xeon).", "def2-TZVPD single points in PySCF, in four functionals in SMD water, and in ωB97M-V also in C-PCM and a vacuum, 10 runs (3 to 24 atoms): 18 to 608 s each on 4 vCPUs (AMD EPYC, Intel Xeon).", "search by a learned potential (OrbMol-v2) plus a model of solvation, 2 runs (12 atoms): 21 to 287 s each on 16 vCPUs (AMD EPYC).", "relaxation of the lowest candidates by B3LYP-D4 in C-PCM water, in PySCF, 5 runs (3 to 12 atoms): 17 to 133 s each on 4 vCPUs (AMD EPYC, Intel Xeon).", "vibrations by B3LYP-D4 in C-PCM water, in PySCF, 5 runs (3 to 12 atoms): 7 to 235 s each on 4 vCPUs (AMD EPYC, Intel Xeon).", "search by a learned potential (OrbMol-v2) plus a model of solvation, 3 runs (3 to 8 atoms): 10 to 135 s each on 4 vCPUs (AMD EPYC, Intel Xeon)."]}